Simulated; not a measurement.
{"formula": "Cu2WO4", "space_group": "P-1", "property": "point defect", "of": {"defect": "Cu vacancy", "site": ["Cu", "1a", 0, 0, 0]}, "method": {"name": "r²SCAN supercell at one k-point, searched from several starting structures in PBEsol, corrected for its size, and set against HSE06's band edges", "program": "VASP 6.6.1, with our DFT code for the band edges and the permittivity, and pydefect 0.10.1 for the correction", "known_error": "This sort of defect wasn't checked systematically, but donors' levels deeper than 0.1 eV were 0.4 eV from measured ones on average, and anion vacancies' 0.6 eV; formation energies were 0.5 eV off for Schottky and Frenkel pairs, nearly all in halides, and a like calculation of neutral oxygen vacancies was 0.8 eV off."}, "notes": ["The band edges are HSE06's, by our DFT code, 2.3 eV apart. Aligned by the mean electrostatic potential, HSE06's valence-band top lies 0.76 eV below r²SCAN's, and its conduction-band bottom 0.28 eV above r²SCAN's, whose gap is 1.29 eV with the supercell's settings. These values leave out spin–orbit coupling, which narrows the ground state's gap by 0.05 eV. Unless it is said below, a deep level stays put while those edges move, so its depth changes by that edge's shift.", "The remaining notes are on the crystal's structure and ground state.", "r²SCAN binds monovalent Cu in oxides too weakly against divalent Cu and the metal, by about 0.1 eV for each Cu atom in our test against measurement. So it makes Cu₂O unstable against CuO and Cu, though the real one is stable.", "r²SCAN puts Cu's and Ag's filled d levels too high, so such a compound's gap is typically 0.8 to 1.5 eV too narrow, and can close."], "caution": "Some of these results are doubtful; see the notes after them.", "values": {"stable_charges": null, "transition_levels": null, "formation_energy_with_fermi_level_at_valence_band_top_eV": null, "formation_energy_with_fermi_level_in_mid_gap_eV": null}, "structure": {"cell": {"a": 5.861, "b": 7.89, "c": 8.142, "alpha": 110.19, "beta": 95.1, "gamma": 93}, "sites": [["Cu", "1a", 0, 0, 0], ["Cu", "1b", 0, 0, 0.5], ["Cu", "2i", 0.1283, 0.3617, 0.0481], ["Cu", "2i", 0.143, 0.2423, 0.3368], ["Cu", "2i", 0.2193, 0.7041, 0.4013], ["W", "2i", 0.3475, 0.638, 0.7747], ["W", "2i", 0.4913, 0.072, 0.8201], ["O", "2i", 0.1341, 0.6645, 0.6025], ["O", "2i", 0.1389, 0.5415, 0.8754], ["O", "2i", 0.2493, 0.0652, 0.6696], ["O", "2i", 0.2801, 0.8215, 0.2472], ["O", "2i", 0.2921, 0.9226, 0.9488], ["O", "2i", 0.4196, 0.2871, 0.0086], ["O", "2i", 0.4342, 0.1735, 0.2867], ["O", "2i", 0.489, 0.4536, 0.658]], "relaxed_in": "r²SCAN", "starting_structure": "a calculated one from the Materials Project"}, "ground_state": {"method": "r²SCAN", "program": "our DFT code", "energy_above_hull_meV_per_atom": 54, "magnetic_order": "none"}, "notes_on_the_results": {"notes": ["Charges from +1 to −1 were calculated, in a supercell of 84 atoms whose images lie 10.1 Å apart. There, at one mean-value k-point, away from Γ, VASP relaxed 14 defect structures with PBEsol, and then, with r²SCAN, the best at each charge that the defect held. A relaxation stops, often at its first step in the second functional, once it is predicted to gain under 4 meV more in the first or 8 meV in the second, and that gain is counted. One that runs out of steps may have up to 50 meV left. The size correction (after Kumagai and Oba) uses a static permittivity of 10.8 to 12.5 by axis. Of three sites it is on the one that is lowest at a charge of −1, by 0.01 and 0.35 eV in PBEsol. Its other charges were started only there, and on another site its levels may differ. Of the five sites that Cu has, only three were calculated.", "The defect's levels aren't settled, since at a charge of 0 a run didn't finish or didn't settle.", "The study goes on without counting those runs of the defect, so none of the numbers below is settled. That leaves no calculated state at a charge of 0, though one there may be stable. It may lie far lower, so any formation energy below may be far too high, and any charge beyond those that were calculated is a guess. As the Fermi level rises through the gap, the defect's charge goes from 0 to −1. (0/−1) isn't settled: at a charge of 0, a state that holds its hole may be missing. It isn't known whether the defect can turn positive.", "At a charge of −1, its 2 nearest O (at first 1.88 Å away) move about 0.1 Å outwards.", "Formation energy, not settled: 0.05 eV with the Fermi level in mid-gap (1.01 eV or less at the valence-band top and −1.12 eV at the conduction-band bottom), under the conditions of growth that favour the defect most, with a chemical potential, counted from the element at 0 K, of 0.00 eV for Cu, in equilibrium with solid CuO from the Materials Project and solid WO₃ from the Materials Project. Where the energy is below zero, the defect would form until it had moved the Fermi level. These energies put the crystal 54 meV per atom above its competing phases of other formulas, so it is taken as level with them, which narrows the chemical potentials' range or fixes them.", "At a charge of 0 at least one starting structure didn't settle, or rearranged the whole cell, and is left out.", "These further numbers aren't settled. With a calculated band mass of 3.4 free-electron masses, a hydrogen-like model would bind the hole at a charge of 0 by roughly 0.34 eV, though it doesn't hold for so tight an orbit.", "The remaining notes are on the crystal's structure and ground state.", "Learned potentials relaxed some other structures of this formula and put them higher, and DFT didn't calculate them, so one may still be lower."]}, "run_times": {"this_property": ["Our DFT code, r²SCAN single point (28 atoms, 36 k-points): 11 s on 16 vCPUs (AMD EPYC).", "Our DFT code, HSE06 single point with band energies (28 atoms, 48 k-points, bands at 4 k-points): 4.4 min on 32 vCPUs (AMD EPYC).", "Our DFT code, r²SCAN single point with band energies (28 atoms, 60 k-points, bands at 4 k-points): 11 s on 16 vCPUs (AMD EPYC).", "Our DFT code, r²SCAN DFPT Γ-point phonons, permittivity and Born charges with their ground state (28 atoms, 72 k-points, further k-points of its own for the field's response): 3.0 min on 16 vCPUs (AMD EPYC).", "pydefect, finite-size charge corrections, 15 runs: 2 to 3 s each on 4 vCPUs, summing to 38 s.", "Its runs, timed or not, include those on the perfect crystal, and any on an element, but not those behind its hull of competing phases."]}}